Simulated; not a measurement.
{"material": "amorphous Hf₅₁Zr₂₉Lu₁₂Si₈ oxynitride with 29% N", "nominal_atomic_percent": {"Hf": 18.93, "Lu": 4.45, "N": 18.24, "O": 44.65, "Si": 2.97, "Zr": 10.76}, "how_its_cells_were_made": "The learned potential PET-MAD-S 1.6 cooled 6 melts of about 102 atoms (starting temperature 4500 K) at 98 to 290 K/ps, with its pressure corrected to DFT's, to 45% of their starting temperature, and then to 300 K in a few ps. VASP, in r²SCAN+rVV10 without spin, then relaxed each glass's atoms and volume at 0 K. Springs kept the hot anions from pairing. So fast a quench leaves more disorder than a real glass has, and the composition may really crystallise or unmix.", "cell": "Number 3 of 6. One cell's values scatter about the glass's.", "atoms_in_the_cell": {"Hf": 19, "Lu": 4, "N": 18, "O": 45, "Si": 3, "Zr": 11}, "structure": {"method": "A learned potential's quench, last relaxed in r²SCAN+rVV10 by our DFT code.", "cubic_cell_side_angstrom": 10.892, "positions_angstrom": {"Hf": [[5.98, 10.22, 2.22], [1.71, 2.58, 0.85], [9.84, 2.85, 6.39], [9.1, 4.17, 1.12], [0.23, 0.42, 9.19], [6.86, 3.99, 7.13], [3.9, 2.11, 3.86], [7.32, 8.72, 4.7], [9.74, 6.49, 5.76], [2.11, 2.45, 6.65], [3.96, 5.17, 1.8], [9.39, 10.38, 6.66], [5.52, 10.41, 9.96], [4.57, 2.61, 9.48], [7.01, 7.75, 7.68], [0.99, 0.63, 3.69], [8.86, 0.33, 1.72], [3.82, 5.43, 5.08], [3.24, 8.29, 0.02]], "Lu": [[8.27, 2.09, 9.44], [6.24, 2.54, 1.55], [1.62, 4.92, 8.56], [0.78, 6.02, 0.7]], "N": [[8.1, 6.79, 4.17], [9.93, 9.46, 8.45], [7.24, 1.03, 2.91], [10.78, 7.53, 4.25], [5.81, 7.92, 6.05], [1.62, 8.11, 1.53], [5.69, 4.22, 8.68], [1.27, 9.66, 10.19], [10.72, 6.36, 7.61], [1.99, 8.49, 7.21], [7.98, 4.67, 10.4], [9.66, 1.23, 7.7], [2.38, 5.64, 3.29], [2.04, 2.3, 2.89], [7.94, 9.32, 2.84], [2.34, 6.89, 9.54], [7.57, 10.79, 5.56], [2.88, 3.66, 5.12]], "O": [[10.23, 4.66, 5.08], [3.42, 7.61, 4.93], [5.75, 4.71, 5.56], [6.18, 1.52, 10.42], [0.07, 10.52, 5.51], [6.73, 9.84, 8.33], [4.58, 9.71, 0.79], [8.78, 3.77, 7.93], [3.03, 3.2, 8.28], [4.16, 9.03, 9.27], [0.47, 2.26, 5.11], [1.21, 0.05, 1.7], [7.9, 5.94, 7.16], [7.14, 9.98, 0.37], [0.6, 3.54, 7.32], [5.13, 4.11, 0.37], [7.84, 7.38, 9.56], [9.31, 0.24, 10.41], [8.59, 8.38, 6.32], [10.28, 7.36, 10.25], [4.77, 0.98, 2.43], [10.82, 4.79, 10.06], [7.55, 4.2, 2.38], [2.78, 1.03, 5.23], [5.34, 9.21, 3.84], [4.88, 3.68, 2.97], [10.07, 9.33, 1.24], [4.61, 0.75, 8.51], [5.64, 1.57, 5.12], [4.49, 6.73, 0.6], [8.04, 2.67, 5.2], [5.15, 6.18, 3.32], [2.41, 4.53, 0.59], [9.65, 6.14, 1.61], [6.79, 1.98, 7.66], [8.51, 2.23, 0.84], [1.63, 0.66, 7.66], [0.44, 2.0, 10.33], [2.02, 9.72, 4.08], [0.17, 3.94, 1.9], [10.04, 0.9, 3.09], [5.5, 6.87, 8.65], [3.14, 5.74, 6.95], [4.21, 9.97, 6.13], [3.39, 2.01, 0.05]], "Si": [[7.25, 1.32, 4.58], [0.85, 9.56, 0.93], [4.6, 8.68, 5.2]], "Zr": [[1.07, 3.98, 3.85], [6.78, 5.27, 3.87], [8.96, 9.04, 10.2], [2.03, 10.16, 6.21], [9.29, 5.74, 9.07], [0.63, 8.06, 8.65], [1.78, 7.74, 3.6], [3.6, 7.45, 7.95], [5.85, 0.37, 6.89], [6.1, 5.53, 10.13], [9.39, 7.73, 2.74]]}}, "density": {"method": "The volume that VASP's r²SCAN+rVV10 gave after the learned potential's quench.", "known_error": "It was 4% from the measured density (root mean square) in 45 oxide glasses and dense films.", "g_per_cm3": 7.9}, "thermal_conductivity": {"method": "Calculated by the harmonic theory of Allen and Feldman, in r²SCAN+rVV10 without spin, by our plane-wave PAW DFT code. That relaxed the cell's atoms again at its volume, to 0.003 eV/Å, and found its force constants by perturbation theory, at 500 eV and Γ. They were interpolated to 4×4×4 wavevectors, with the long-ranged forces of the Born charges. A mode's diffusivity sums its couplings to the others by the heat flux, and we gave that sum's delta function a Gaussian's standard deviation of 1.1 meV, which is four spacings of the lower half of the modes. The modes have Bose–Einstein statistics, and the structure is frozen at every temperature. Anharmonicity, the long free paths of sound waves, any electrons' heat and a film's interfaces are left out.", "known_error": "It usually reads low, and it failed its check on films. For about 55 bulk oxide glasses at room temperature, it gave a median 0.8 of the measured value, and 0.65 to 1.1 for eight in ten. About a quarter of those were measured as diffusivities, which we multiplied by our own heat capacities. For 19 oxide and nitride films the median was 0.8 too, but that range was 0.5 to 1.6, and it predicted the changes between one laboratory's films no better than assuming none. In–Zn and In–Ga–Zn oxides read 0.45 to 0.75, and no oxide of Hf or Zr could be checked. Other temperatures are nearly unchecked, and the cold values can be much lower still, as Si₃N₄'s was at 100 K.", "at_300_k_w_per_m_k": 0.765, "along_x_y_and_z_at_300_k_w_per_m_k": [0.755, 0.763, 0.777], "by_temperature_w_per_m_k": {"100 K": 0.372, "150 K": 0.517, "200 K": 0.628, "250 K": 0.708, "300 K": 0.765, "400 K": 0.837, "500 K": 0.877, "600 K": 0.901}}, "dielectric_response": {"method": "Perturbation theory in r²SCAN+rVV10 by our DFT code, on a shifted 2×2×2 mesh, with the ions' part from the harmonic modes at Γ. One soft mode can dominate that part in a cell.", "known_error": "These weren't themselves checked against measurements. In 356 oxide cells both constants were a median 2% above those of a method in VASP, whose static constant erred by about 25% against measured oxides. That one was 1.6 to 1.8 times too high for five of nine films with much La or Zr, and only 0.4 to 0.6 of the four highest measured constants, those of Nb₂O₅, SrTa₂O₆, LaLuO₃ and a bismuth borate.", "electronic_dielectric_constant": 5.09, "static_dielectric_constant": 20.3, "mean_born_charges_e": {"Hf": 5.0, "Lu": 3.81, "N": -3.18, "O": -2.6, "Si": 3.42, "Zr": 4.87}}, "notes_on_the_results": {"remarks": ["1 of the 6 melts showed Bragg peaks at first, and ended amorphous only when cooled again, faster."]}, "run_times": ["r²SCAN+rVV10 relaxation, perturbation theory with a field and Allen–Feldman sums in our DFT code (100 atoms): 766 s on 16 vCPUs (AMD EPYC)."]}